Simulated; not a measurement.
{"formula": "Ba2CoNbO6", "space_group": "I4/mmm", "property": "orbital make-up of the electronic states", "method": {"name": "r²SCAN+U (U = 2.3 eV on Co), with Löwdin's projections of the states", "program": "our DFT code", "known_error": "In our tests on eleven compounds of Cr to Ni, VASP's U, which acts on other orbitals than our DFT code's, gave the d states 1 to 9 points more of the valence edge, in one made the lowest empty state another band's, and moved the d states' centre up by up to 0.4 eV and the anion's p down by up to 0.6 in the five where those were compared, while another choice of orbitals often changes a share by 10 to 60% of itself."}, "notes": ["Our DFT code projects the states on free atoms' orbitals, made orthogonal by Löwdin's method, and our own script averages over energy, so counts and shares are approximate.", "A shell's centre is the mean energy of the middle 80% of its filled states, over all its element's atoms, and its marks are the means around their 10% and 90% points. Its count includes its share of the bonds, so a formally empty shell has one too.", "What a shell has below the lowest energy that is counted, as in the 2s bands of N, O and F, is left out, so its count can be short.", "Energies are from the valence-band top, and states are counted down to −12 eV, or −17 for Ba 5p. A shell may have gaps between its marks, so its centre is a mean and needn't be a level. Weight in a distant band can pull a mark far out, and the centre too.", "The U lowers the filled states of the shell that it acts on and raises the empty ones, so these figures depend on its size.", "The shares of the highest filled and the lowest empty state are means over any states that are degenerate with them. Those within 0.3 eV can differ, since a flatter band nearby can outweigh that state.", "The rest of the states lies in shells that aren't named, such as most elements' outer s, or in no orbital, as between the atoms. Most metals' empty p shells aren't projected on, so their neighbours' counts and shares take in part of that weight.", "The empty d shell of Ba is projected on for the shares, and not for the counts.", "The d shell of Ba is wide enough to take in part of the neighbours' states, so its weight in the filled states can be too high.", "These states are calculated without spin–orbit coupling, which would split Ba 5p.", "The remaining notes are on the crystal's structure and ground state.", "In our tests on oxides, the gap in r²SCAN with a U missed measured ones by 0.5 eV on average, and was about as often too wide as too narrow.", "r²SCAN+U can choose the wrong magnetic order, or give one to a crystal that really has none.", "With a U, an order of the d orbitals can distort a crystal far more than it really does."], "caution": "The crystal's structure or ground state is in some doubt; see the notes after the results.", "structure": {"cell": {"a": 5.812, "c": 7.888}, "sites": [["Ba", "4d", 0, 0.5, 0.25], ["Co", "2a", 0, 0, 0], ["Nb", "2b", 0, 0, 0.5], ["O", "4e", 0, 0, 0.2416], ["O", "8h", 0.259, 0.259, 0]], "relaxed_in": "r²SCAN+U (U = 2.3 eV on Co)", "starting_structure": "a calculated one from the Materials Project"}, "values": {"filled_shells": {"Ba 5p": {"electrons_per_atom": 5.9, "centre_eV": -10.21, "lower_mark_eV": -10.6, "upper_mark_eV": -8.6}, "Co 3d": {"electrons_per_atom": 6.8, "centre_eV": -4.69, "lower_mark_eV": -6.5, "upper_mark_eV": -1.2}, "Nb 4d": {"electrons_per_atom": 2.6, "centre_eV": -3.35, "lower_mark_eV": -5.7, "upper_mark_eV": -2.0}, "O 2p": {"electrons_per_atom": 5.1, "centre_eV": -1.95, "lower_mark_eV": -4.4, "upper_mark_eV": -0.4}}, "shares_within_0.3_eV_of_the_valence_band_top_percent": {"O 2p": 89, "Co 3d": 7, "Ba 5d": 1, "Nb 4d": 1, "the rest": 3}, "shares_within_0.3_eV_of_the_conduction_band_bottom_percent": {"Co 3d": 79, "O 2p": 14, "Nb 4d": 5, "Ba 5d": 1, "the rest": 1}, "shares_of_the_highest_filled_state_percent": {"O 2p": 88, "Co 3d": 8, "Nb 4d": 1, "the rest": 3}, "shares_of_the_lowest_empty_state_percent": {"Co 3d": 79, "O 2p": 11, "Nb 4d": 8, "Ba 5d": 2, "the rest": 1}}, "ground_state": {"method": "r²SCAN+U", "program": "our DFT code", "energy_above_hull_meV_per_atom": 27, "magnetic_order": "antiferromagnetic", "kind_of_order_is_decided_in_this_method": false}, "notes_on_the_results": {"notes": ["The highest energy at which Ba 5p holds most of the states is −9.87 eV, and the next band begins 3.05 eV above that.", "The remaining notes are on the crystal's structure and ground state.", "The crystal's relaxation began in space group Fm-3m with 10 atoms in the primitive cell, and didn't keep that symmetry.", "The crystal lies 27 meV per atom above another structure of this formula, one built by analogy with a form of Ba₂CrNbO₆, in space group P6_3/mmc.", "The electrons with a U may settle in several states, and this is the lowest that a search found in this cell."]}, "run_times": {"this_property": ["Our DFT code, r²SCAN+U single point with density of states, 2 runs (20 atoms, 75 k-points, 726-point k-mesh for the density of states, spin-polarised): 73 s to 1.7 min each on 16 vCPUs (AMD EPYC).", "Of these, the runs added for the analysis of the shells (methods run: r²SCAN+U) used 27 vCPU-minutes.", "Of these, the runs added for the analysis of the band edges (methods run: r²SCAN+U) used 19 vCPU-minutes.", "A calculation may also rest on runs that weren't added for it."]}}